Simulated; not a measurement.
{"formula": "CuS3Br", "space_group": "Pmna", "property": "relaxed structure and formation energy", "method": {"name": "r²SCAN", "program": "dft", "known_error": "On compounds other than oxides and halides in our tests, it missed measured formation enthalpies by 0.06 eV per atom and volumes by 1.6% on average. Its competing phases and elements may have used any of our builds. Put on one zero, their energies agreed within 0.13 meV per atom in nine of ten, but about one magnetic run in fifty ended in another state."}, "notes": ["A learned potential took the relaxation's first steps, and DFT finished it. No distortion of lower symmetry was looked for, except any that an order of spins or orbitals brings, so the crystal may be unstable against one.", "The hull is built from a list of measured and predicted phases of these elements, in the same method. Most of those were relaxed by a learned potential and then loosely by DFT, which in a few left the potential's cell as it was.", "In our tests the cohesive energies of 22 transition metals missed by 0.4 eV per atom on average, and a compound carries its elements' errors in proportion.", "A label such as S1 counts that element's sites, in the structure's order.", "The formation energy is relative to fcc Cu, orthorhombic S₈ and solid Br₂.", "Our list of phases has no other structure of this formula, so none was compared.", "r²SCAN binds monovalent Cu in halides too weakly against divalent Cu and the metal, by 0.3 to 0.5 eV for each Cu atom in our tests against measurement. So it makes the real CuCl, CuBr and CuI unstable, and halides with less Cu too stable.", "r²SCAN puts Cu's and Ag's filled d levels too high, so such a compound's gap is typically 0.6 to 1.1 eV too narrow, and can close."], "values": {"formation_energy_eV_per_atom": -0.165, "energy_above_hull_meV_per_atom": 42, "cohesive_energy_eV_per_atom": 2.98, "band_gap_eV": 1.52, "gap_is_direct": false, "least_direct_gap_eV": 1.68, "density_g_per_cm3": 3.51, "volume_Å3_per_atom": 22.67, "magnetic_order": "none", "dimensions_of_bonding": 3, "is_polar": false, "nearest_neighbours_Å": {"S–S": 2.08, "Cu–S": 2.25, "Cu–Br": 2.49}, "neighbours": {"Cu": "2 S at 2.25 Å (113° apart) and 2 Br at 2.49 Å [CuS₂Br₂ tetrahedron]", "S1": "2 S at 2.08 Å (102° apart)", "S2": "2 S at 2.08 and 2.15 Å and 1 Cu at 2.25 Å", "Br": "2 Cu at 2.49 Å (137° apart)"}, "lowest_mixture_of_other_formulas": [{"formula": "CuS2Br", "space_group": "P2_1/c", "share_of_atoms": 0.8, "formation_energy_eV_per_atom": -0.258, "structure_is_by_analogy": true}, {"formula": "S", "share_of_atoms": 0.2}], "energy_above_that_mixture_meV_per_atom": 42}, "structure": {"cell": {"a": 13.243, "b": 4.669, "c": 7.333}, "sites": [["Cu", "4g", 0.25, 0.3024, 0.25], ["S", "4h", 0, 0.3435, 0.2445], ["S", "8i", 0.1222, 0.43, 0.8602], ["Br", "4e", 0.3193, 0, 0]], "relaxed_in": "r²SCAN", "before_relaxation": {"source": "a guess, made by putting other elements into another crystal's structure, and relaxing or resizing it with learned potentials", "space_group": "Pmna", "cell": {"a": 13.315, "b": 4.618, "c": 7.334}, "sites": [["Cu", "4g", 0.25, 0.2988, 0.25], ["S", "4h", 0, 0.3538, 0.2492], ["S", "8i", 0.1217, 0.4255, 0.8612], ["Br", "4e", 0.3207, 0, 0]]}}, "notes_on_the_results": {"notes": ["Through its 2 S and 2 Br, Cu shares corners with 2 Cu (Cu–Br–Cu 137°).", "The relaxed crystal is itself among the listed phases, one built by analogy with a form of CuSe₃Br.", "No moments survive from a start with parallel spins.", "The band gap is indirect, from the zone-boundary point k = (0, 0.5, 0) to the zone-boundary point k = (0.5, 0, 0.5). The least direct gap lies at a point near k = (0.3, 0.5, 0). Here k is in the reciprocal axes of the conventional cell."]}, "run_times": {"relaxation_and_ground_state": ["The learned potential PET-MAD, first guess at the structure, which DFT may not use (20 atoms): 12 s on 4 vCPUs (AMD EPYC).", "r²SCAN single point (20 atoms, 24 k-points, spin-polarised): 28 s on 4 vCPUs (Intel Xeon).", "r²SCAN single point (20 atoms, 120 k-points): 8 s on 16 vCPUs (AMD EPYC).", "r²SCAN relaxation (20 atoms, 24 k-points, 8 steps): 24 s on 16 vCPUs (Intel Xeon).", "r²SCAN single point with band energies, 2 runs (20 atoms, 24 k-points): 4 s (bands at 23 k-points) and 6 s (bands at 49 k-points) on 16 vCPUs (AMD EPYC).", "Together these used 14 vCPU-minutes."]}}